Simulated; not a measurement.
{"conductor": "TiSi2 (C54)", "space_group": "Fddd (70)", "shape": "a free-standing (001) film", "atoms_in_the_bare_cut's_repeat": "Ti8Si16", "cover_on_the_upper_face": "N", "nominal_thickness_nm_at_r²SCAN's_lattice": 1.7, "series": ["The (001) films of TiSi2 (C54), with N on the upper face", "Covers on the 1.70 nm (001) film of TiSi2 (C54)"], "about": "The ballistic conductance counts the channels that are open along the current, with the atoms at rest. It's the most that this perfect periodic structure could pass, with ideal contacts, and isn't a resistivity: a real line conducts far less once it's longer than a mean free path, and roughness can scatter its surface's states most.", "method": "Plane-wave PAW DFT in VASP, in r²SCAN, PBEsol and RPBE, at 450 eV, with the datasets N, Si and Ti_pv, about 13 Å of vacuum and no dipole correction. The structure is r²SCAN's, and in PBEsol and RPBE it's scaled evenly to that method's own bulk volume, without being relaxed again. The self-consistent run, which gives the work function, has a Gaussian smearing of 0.06 eV, and k-points that span 60 Å or more. In its fixed potential we took the bands and their slopes at 240 k-points in r²SCAN. Our own script then continued each level linearly across its cell of that mesh, found the chemical potential at 300 K, and averaged the number of open channels over the electrons' energies. The bulk's values are calculated likewise, along the same direction. The nominal thickness is that of a layer that holds the conductor's atoms at the bulk's mean volume for an atom. The adsorption energy is over the bare film and half of a molecule of N2, at 0 K and with no zero-point energy, so a negative one binds. 1 fΩ m² is 10⁻¹⁵ Ω m², and one quantum is 77.5 µS.", "structure_found_by": "It's a flat cut through the crystal. It keeps r²SCAN's bulk lattice along its plane, in the shortest repeat. PBEsol relaxed all its atoms, both as cut and from a shaken start with no symmetry. The shaken one ended no lower, to within 8 meV, so r²SCAN then relaxed the other. Longer repeats and other packings weren't searched, so it needn't be the lowest form, and a real film might reconstruct or break up. One N atom in each repeat was then set on the upper face at 6 places in turn, and the whole film was shaken and relaxed in PBEsol. Those ended up to 0.15 eV apart, and r²SCAN relaxed the lowest, in any symmetry that it nearly had and that cost it no energy. It did the same for the next that was over 0.02 eV higher, and this is the lower of the two. Other coverages, other orders and starts beneath the face weren't tried. The cover has one atom in each repeat of the bare film, or 5.1 per nm². It's perfectly ordered, so it changes the bands but scatters nothing. Its atoms lie 4.8 Å apart, in rows that are 4.1 Å apart and run at 0° to [1-10] and 60° to [100]. r²SCAN's relaxation has 0.1 eV of smearing, and k-points that span 40 Å or more. With those it also tried a start with parallel moments and one with mixed signs. The cell is 0.010 eV lower with moments, so it was relaxed again with them, and the other methods start from those. Each method's final run also started from larger moments, whose state is taken, with no further relaxation, if it's over 3 meV lower. Another magnetic order may be lower still.", "tests": "Our sums gave free electrons' exact conductance within 1% in one, two and three dimensions, but they can miscount at a node or a small gap, usually upwards, unless the mesh there is very fine. Several metals' bulk conductances are within about 1% of those that a second code, our DFT code, gave by another method, and CoSi's and CuAl2's within 3%. A finer mesh moved most tested bulks' by at most about 1%. In seven films, of Cu, Ru, Mo, NiAl, MoP, CoSi and NbAs, a cutoff of 600 eV, 5 Å more vacuum, denser k-points or a finer mesh for the bands moved r²SCAN's conductance by at most 1.1%, its excess energy by 0.4% and its work function by 0.03 eV (0.7%). ", "lab_check": "The conductance hasn't been checked against measurements. The work functions missed our check, on 24 clean faces of ten elements, in films of 1.5 nm or more, against Derry, Kern and Worth's recommended values (as arXiv:1902.07811 quotes them). On average r²SCAN's were 0.28 eV (5.9%) off, PBEsol's 0.20 eV (4.2%) and RPBE's 0.41 eV (8.7%), mostly too low, where our mark was 5%. Their changes between faces were 38 to 43% off, against a mark of 35%, though about 89% had the right sign.", "doubts": ["Some of these results are doubtful; see the notes after them."], "results": {"r²SCAN": {"ballistic_conductance_along": {"[1-10]": {"in_quanta_of_2e2_over_h_per_nm_of_width": 9.34, "per_area_of_the_cross_section_per_fOhm_m2": 0.424, "the_bulk's_per_fOhm_m2": 0.622, "over_the_bulk's": 0.682, "over_the_bare_film's": 0.912, "quanta_with_the_chemical_potential_shifted_by_eV": {"-0.2": 10.8, "-0.1": 10.0, "+0.1": 9.5, "+0.2": 9.99}, "percent_in_the_up_spin": 49, "conductivity_over_the_bulk's_if_all_states_had_one_lifetime": 0.464}, "[100]": {"in_quanta_of_2e2_over_h_per_nm_of_width": 10.0, "per_area_of_the_cross_section_per_fOhm_m2": 0.454, "the_bulk's_per_fOhm_m2": 0.669, "over_the_bulk's": 0.679, "over_the_bare_film's": 0.873, "quanta_with_the_chemical_potential_shifted_by_eV": {"-0.2": 11.6, "-0.1": 11.0, "+0.1": 9.86, "+0.2": 10.6}, "percent_in_the_up_spin": 53, "conductivity_over_the_bulk's_if_all_states_had_one_lifetime": 0.472}}, "density_of_states_at_the_chemical_potential_per_eV_and_atom_of_the_conductor": 0.374, "the_bulk's_density_of_states": 0.356, "mean_of_the_two_faces'_work_functions_eV": 3.99, "adsorption_energy_eV_per_atom": -1.57, "moments_in_the_atoms'_spheres_muB": {"least": 0.0, "most": 0.45, "sum": 0.6}}, "PBEsol": {"lengths_scaled_by": 0.9958, "ballistic_conductance_along": {"[1-10]": {"in_quanta_of_2e2_over_h_per_nm_of_width": 9.69, "per_area_of_the_cross_section_per_fOhm_m2": 0.442, "the_bulk's_per_fOhm_m2": 0.624, "over_the_bulk's": 0.708, "over_the_bare_film's": 0.947, "quanta_with_the_chemical_potential_shifted_by_eV": {"-0.2": 10.9, "-0.1": 10.5, "+0.1": 9.56, "+0.2": 10.4}, "conductivity_over_the_bulk's_if_all_states_had_one_lifetime": 0.439}, "[100]": {"in_quanta_of_2e2_over_h_per_nm_of_width": 10.6, "per_area_of_the_cross_section_per_fOhm_m2": 0.484, "the_bulk's_per_fOhm_m2": 0.672, "over_the_bulk's": 0.719, "over_the_bare_film's": 0.937, "quanta_with_the_chemical_potential_shifted_by_eV": {"-0.2": 10.9, "-0.1": 10.9, "+0.1": 10.6, "+0.2": 11.5}, "conductivity_over_the_bulk's_if_all_states_had_one_lifetime": 0.468}}, "density_of_states_at_the_chemical_potential_per_eV_and_atom_of_the_conductor": 0.476, "the_bulk's_density_of_states": 0.38, "mean_of_the_two_faces'_work_functions_eV": 4.06, "adsorption_energy_eV_per_atom": -1.47, "moments_in_the_atoms'_spheres_muB": "none"}, "RPBE": {"lengths_scaled_by": 1.0101, "ballistic_conductance_along": {"[1-10]": {"in_quanta_of_2e2_over_h_per_nm_of_width": 9.87, "per_area_of_the_cross_section_per_fOhm_m2": 0.444, "the_bulk's_per_fOhm_m2": 0.613, "over_the_bulk's": 0.724, "over_the_bare_film's": 0.94, "quanta_with_the_chemical_potential_shifted_by_eV": {"-0.2": 10.9, "-0.1": 10.5, "+0.1": 9.79, "+0.2": 10.5}, "conductivity_over_the_bulk's_if_all_states_had_one_lifetime": 0.446}, "[100]": {"in_quanta_of_2e2_over_h_per_nm_of_width": 10.8, "per_area_of_the_cross_section_per_fOhm_m2": 0.486, "the_bulk's_per_fOhm_m2": 0.661, "over_the_bulk's": 0.734, "over_the_bare_film's": 0.912, "quanta_with_the_chemical_potential_shifted_by_eV": {"-0.2": 10.9, "-0.1": 10.9, "+0.1": 10.8, "+0.2": 11.6}, "conductivity_over_the_bulk's_if_all_states_had_one_lifetime": 0.477}}, "density_of_states_at_the_chemical_potential_per_eV_and_atom_of_the_conductor": 0.52, "the_bulk's_density_of_states": 0.397, "mean_of_the_two_faces'_work_functions_eV": 3.9, "adsorption_energy_eV_per_atom": -1.03, "moments_in_the_atoms'_spheres_muB": "none"}}, "agreement_on_the_conductance_per_area": {"[1-10]": {"range_across_methods_as_percent_of_their_mean": 4, "it_is": "below the bulk's in every method"}, "[100]": {"range_across_methods_as_percent_of_their_mean": 7, "it_is": "below the bulk's in every method"}}, "inside_the_film": {"about": "In r²SCAN. The shares of the conductance along [1-10] weigh each state by its projections on the atoms' spheres, which favour d orbitals.", "layers": 8, "spacings_of_the_top_layers_in_the_bulk_and_here_A": [[2.131, 2.152], [2.131, 2.139], [2.131, 2.129]], "the_cover": {"atoms_per_nm2": 5.1, "height_over_the_conductor's_highest_atom_A": 0.82, "bonds_within_1.25_times_its_shortest_A": {"Si": [1.74, 1.74]}, "percent_of_the_conductance": 1.1}, "percent_of_the_conductance_by_layer_from_the_top": [["TiSi2", 15.2], ["TiSi2", 12.9], ["TiSi2", 11.7], ["TiSi2", 11.0], ["TiSi2", 10.5], ["TiSi2", 11.0], ["TiSi2", 9.9], ["TiSi2", 16.7]]}, "structure_in_r²SCAN": {"repeat_A": [[4.7607, 0.0, 0.0], [-2.3597, 4.1347, 0.0]], "currents'_directions": {"[1-10]": [1.0, 0.0, 0.0], "[100]": [0.502, 0.865, 0.0]}, "atoms_A": [["Si", 6.041, -3.409, 7.518], ["Si", 3.43, -4.855, 7.518], ["Ti", 5.915, -6.199, 7.499], ["Si", 2.335, -2.73, 9.649], ["Si", 7.135, -5.535, 9.648], ["Ti", 4.736, -4.133, 9.598], ["Si", 4.768, -5.515, 11.774], ["Si", 4.698, -2.751, 11.774], ["Ti", 2.352, -4.133, 11.774], ["Si", 5.89, -4.804, 13.902], ["Si", 3.577, -3.465, 13.901], ["Ti", 3.533, -6.202, 13.892], ["Si", 5.955, -3.463, 16.029], ["Si", 3.508, -4.806, 16.026], ["Ti", 5.911, -6.203, 16.025], ["Si", 2.325, -2.736, 18.157], ["Si", 7.14, -5.527, 18.15], ["Ti", 4.729, -4.135, 18.159], ["Si", 4.763, -5.524, 20.316], ["Si", 4.701, -2.735, 20.283], ["Ti", 2.361, -4.127, 20.283], ["Si", 5.779, -4.668, 22.421], ["Si", 3.64, -3.515, 22.442], ["Ti", 3.438, -6.16, 22.476], ["N", 1.388, 2.137, 23.291]], "their_moments_muB": [0.0, 0.0, 0.02, 0.0, 0.0, 0.0, 0.0, 0.0, 0.01, 0.0, 0.0, 0.0, 0.0, 0.0, 0.0, 0.0, 0.0, 0.02, 0.0, 0.0, 0.06, 0.01, 0.02, 0.43, 0.0]}, "notes_on_the_results": {"doubts": ["It has moments in r²SCAN, unlike the bulk in these runs. r²SCAN tends to overestimate a metal's moments, so they may be too large or spurious.", "The methods differ by over half on the largest moment, which is part of their spread."]}, "run_times": ["r²SCAN relaxation of a bulk crystal, in VASP, 2 runs (6 atoms): 101 to 345 s each on 16 vCPUs (AMD EPYC).", "r²SCAN bands of a bulk crystal, in VASP (6 atoms): 865 s on 32 vCPUs (AMD EPYC).", "PBEsol relaxation of a bulk crystal, in VASP, 2 runs (6 atoms): 52 to 232 s each on 16 vCPUs (AMD EPYC).", "PBEsol bands of a bulk crystal, in VASP (6 atoms): 338 s on 32 vCPUs (Intel Xeon).", "RPBE relaxation of a bulk crystal, in VASP, 2 runs (6 atoms): 48 to 154 s each on 16 vCPUs (AMD EPYC).", "RPBE bands of a bulk crystal, in VASP (6 atoms): 447 s on 32 vCPUs (AMD EPYC).", "PBEsol relaxation of a film, in VASP, 10 runs (24 to 25 atoms): 249 to 2,625 s each on 32 vCPUs (AMD EPYC).", "r²SCAN relaxation of a film, in VASP, 5 runs (24 to 25 atoms): 2,315 to 5,948 s each on 32 vCPUs (AMD EPYC, Intel Xeon).", "r²SCAN single point of a film, in VASP, 8 runs (24 to 25 atoms): 1,160 to 5,013 s each on 32 vCPUs (AMD EPYC, Intel Xeon).", "r²SCAN bands of a film, in VASP, 2 runs (24 to 25 atoms): 4,171 to 7,791 s each on 32 vCPUs (AMD EPYC, Intel Xeon).", "r²SCAN single point of a bulk crystal, in VASP (6 atoms): 268 s on 16 vCPUs (Intel Xeon).", "PBEsol bands of a film, in VASP, 2 runs (24 to 25 atoms): 1,705 to 5,612 s each on 32 vCPUs (AMD EPYC).", "PBEsol single point of a bulk crystal, in VASP (6 atoms): 182 s on 16 vCPUs (AMD EPYC).", "RPBE bands of a film, in VASP, 2 runs (24 to 25 atoms): 2,421 to 7,854 s each on 32 vCPUs (AMD EPYC).", "RPBE single point of a bulk crystal, in VASP (6 atoms): 209 s on 16 vCPUs (AMD EPYC).", "PBEsol relaxation of a film, in VASP, which ended unfinished (25 atoms): 3,531 s on 32 vCPUs (Intel Xeon).", "r²SCAN relaxation of a film, in VASP, which ended unfinished (25 atoms): 8,341 s on 32 vCPUs (Intel Xeon).", "r²SCAN relaxation of a molecule, in VASP, 2 runs (2 atoms): 21 to 35 s each on 16 vCPUs (AMD EPYC).", "r²SCAN single point of a molecule, in VASP (2 atoms): 20 s on 16 vCPUs (AMD EPYC).", "PBEsol single point of a film, in VASP, 2 runs (24 to 25 atoms): 714 to 1,777 s each on 32 vCPUs (AMD EPYC).", "PBEsol relaxation of a molecule, in VASP, 2 runs (2 atoms): 8 to 25 s each on 16 vCPUs (AMD EPYC, Intel Xeon).", "PBEsol single point of a molecule, in VASP (2 atoms): 11 s on 16 vCPUs (AMD EPYC).", "RPBE single point of a film, in VASP, 2 runs (24 to 25 atoms): 932 to 1,757 s each on 32 vCPUs (AMD EPYC, Intel Xeon).", "RPBE relaxation of a molecule, in VASP, 2 runs (2 atoms): 7 to 18 s each on 16 vCPUs (AMD EPYC, Intel Xeon).", "RPBE single point of a molecule, in VASP (2 atoms): 19 s on 16 vCPUs (AMD EPYC)."]}